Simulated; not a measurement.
{"fragment": "SiBrCl3", "formula": "SiBrCl3", "face": "TiSi(210)", "about": "Part of a network of reactions for the thermal atomic layer deposition of TiSi on itself. The slab was cut from the crystal at rev-vdW-DF2's lattice (a = 6.520, b = 3.632, c = 4.994 Å), and is 8.2 Å thick, with its lowest 56% of atoms held and Si outermost. In rev-vdW-DF2 it had the lowest surface energy of 38 endings of 9 low-index faces that aren't polar, each in its smallest cell, at chemical potentials midway between those of the film's equilibria with its two neighbouring solids. In rev-vdW-DF2's tests of this slab with Cl, CO and an adatom, a finer k-mesh than the energies' moved an energy of adsorption by up to 0.005 eV (0.3%), a wider cell (where the site was the same) by 0.006 eV (0.4%), and more held layers by 0.03 eV (1.6%), where the percentages are of those energies' mean size.", "method": "Plane-wave PAW DFT. rev-vdW-DF2 made the structures and vibrations, from starts that learned potentials proposed, and r²SCAN+rVV10, optB88-vdW and RPBE are single points on those structures. optB88-vdW is close kin to rev-vdW-DF2, so their agreement shows little, and RPBE has no dispersion, so it binds large fragments too weakly. A star marks what is adsorbed. Each fragment is alone in its cell on a clean face, where a film that grows is crowded and rough. Energies are electronic, with no zero-point energy unless they say so. The slab is Ti32Si32, with its lowest 36 atoms held, in a cell of 0.97 nm² by 27.5 Å, with a dipole correction. Its k-mesh is 2×2 shifted for structures and 3×3 shifted for energies, which are extrapolated from a Gaussian smearing of 0.2 eV. Each energy had a search for lower electronic states. rev-vdW-DF2's also tested for a magnet, and the other methods have spin only where it found one. Free molecules and solids were relaxed in rev-vdW-DF2 too, in cells and meshes of their own, and each method has one cutoff for them and the slab. Atoms count as bonded within 1.22 times the sum of their covalent radii plus 0.1 Å, and hollows of different stacking aren't told apart. Wavenumbers are with the slab held still, so by the reduced mass the stretch of a bond to one of its atoms is too low, by up to about half where that atom is much the lighter.", "search": "The learned potential PET-MAD relaxed 112 starts, which were made by bringing the free molecule down onto the face, so a form that lies behind a barrier isn't among them. It then tried 96 changes to the lowest. Another learned potential relaxed 144 more starts. DFT relaxed 5 of the proposed structures.", "known_errors": ["Against 9 binding energies of H, O and small molecules on Ru, Rh and Ir, derived from measurements, the mean absolute error was 0.33 eV (29% of the mean size) in rev-vdW-DF2, 0.49 (43%) in r²SCAN+rVV10, 0.33 (29%) in optB88-vdW and 0.29 (25%) in RPBE. In rev-vdW-DF2, all of them were too strong. RPBE's error is mostly that of NH₃ and two alkanes, which it binds too weakly or not at all. In rev-vdW-DF2, 7 differences between them of over 0.2 eV (0.61 on average) were 25% off, and 100% had the right sign. So rev-vdW-DF2 missed our pass mark (0.2 eV and 25%, with differences under 50% off and 85% right in sign). Trends between faces are barely tested. No measured case had a halogen, a precursor or a large ligand, or was on Mo or a compound.", "A random 75 early fragments were searched again, about three times as hard and from another seed. In rev-vdW-DF2 that found a state over 0.1 eV lower (3% of a mean formation energy) in 6 of them, by at most 0.8 eV. The larger ones among them had had about 50 to 65 starts on PET-MAD, where later ones have 112."], "adsorption_energy_eV": {"reaction": "SiBrCl3(g) → SiBrCl3*", "rev-vdW-DF2": -0.67, "r²SCAN+rVV10": -0.67, "optB88-vdW": -0.76, "RPBE": 0.15, "range": "0.91 eV, 162% of their mean size (0.09 eV without RPBE)", "signs": "differ, but only by RPBE's"}, "formation_energy_eV": {"reaction": "3 HCl(g) + SiH4(g) + HBr(g) → SiBrCl3* + 4 H2(g)", "rev-vdW-DF2": -3.78, "r²SCAN+rVV10": -3.94, "optB88-vdW": -3.97, "RPBE": -2.56, "range": "1.41 eV, 40% of their mean size (0.19 eV without RPBE)", "signs": "agree"}, "desorption": {"about": "Whole, by detailed balance with an ideal gas, assuming that every collision sticks with no barrier, on 15 sites a nm². It may react sooner. The adsorbate's atoms vibrate harmonically on a rigid slab, with imaginary modes and those under 50 cm⁻¹ raised to that, which understates the entropy of what is loosely bound.", "°C": [200, 300, 400], "rev-vdW-DF2_zero_point_change_on_adsorbing_eV": 0.01, "free_energy_of_adsorption_at_10_Pa_eV": {"rev-vdW-DF2": [0.59, 0.84, 1.08], "r²SCAN+rVV10": [0.59, 0.84, 1.08], "optB88-vdW": [0.5, 0.75, 0.99]}, "log10_rate_constant_per_s": {"rev-vdW-DF2": [10.0, 11.1, 11.8], "r²SCAN+rVV10": [10.0, 11.0, 11.8], "optB88-vdW": [9.1, 10.3, 11.1], "range": [0.9, 0.8, 0.7]}, "unbound_at_this_structure_or_too_weakly_bound_for_a_rate_in": ["RPBE"]}, "in_rev-vdW-DF2": {"bonded": "Br to 1 Ti", "bonds_to_the_slab_Å": {"Br5–Ti(s)": [2.79]}, "own_bonds_Å": {"Cl1–Si2": 2.04, "Si2–Cl3": 2.04, "Si2–Cl4": 2.04, "Si2–Br5": 2.27}, "bader_charge_e": -0.1, "bader_charges_e": {"Cl1": -0.72, "Si2": 2.71, "Cl3": -0.74, "Cl4": -0.71, "Br5": -0.64}, "work_function_eV": {"clean": 4.59, "with_it": 4.24}, "d_band_centre_of_the_bonded_atoms_when_clean_eV": 0.99, "largest_move_of_a_slab_atom_Å": 0.09, "wavenumbers_cm-1": "16 23 26 37 46 66 118 130 162 183 187 312 487 581 584", "poses_and_their_eV_above_it_on_the_structures_mesh": [["Br to 1 Ti", 0.0], ["Br to 1 Ti", 0.02], ["Cl to 1 Ti", 0.08]], "structure_Å": "Cl1 0.00 0.00 3.72; Si2 -1.93 0.65 3.67; Cl3 -2.04 2.52 2.88; Cl4 -2.70 0.64 5.55; Br5 -3.20 -0.77 2.43; Ti(s) -2.74 -0.65 -0.33"}, "run_times": ["a search for a fragment's poses with the learned potential PET-MAD (69 atoms): 510 s on 16 vCPUs (Intel Xeon).", "relaxations with a learned potential, and not DFT (69 atoms): 14 s on one shared H100.", "rev-vdW-DF2 relaxation of a slab, 6 runs (64 to 69 atoms): 48 to 113 s each on 16 vCPUs (AMD EPYC, Intel Xeon).", "rev-vdW-DF2 single point on a slab, with a search for lower electronic states, 3 runs (64 to 69 atoms): 33 to 670 s each on 16 vCPUs (AMD EPYC, Intel Xeon).", "r²SCAN+rVV10 single point on a slab, with a search for lower electronic states, 2 runs (64 to 69 atoms): 89 to 123 s each on 16 vCPUs (AMD EPYC, Intel Xeon).", "optB88-vdW single point on a slab, with a search for lower electronic states, 2 runs (64 to 69 atoms): 43 to 159 s each on 16 vCPUs (Intel Xeon).", "RPBE single point on a slab, with a search for lower electronic states, 2 runs (64 to 69 atoms): 19 to 33 s each on 16 vCPUs (AMD EPYC).", "rev-vdW-DF2 force constants of an adsorbate by finite differences in the DFT code (69 atoms): 495 s on 16 vCPUs (AMD EPYC)."]}